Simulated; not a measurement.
{"film": "amorphous InGaZnO₄ of low density (5.24 g/cm³)", "defect": "none", "method": "Plane-wave PAW DFT in VASP 6.6.1, with the potentials In_d, Ga_d_GW, Zn, O and H, at 450 eV, in a periodic amorphous cell of about 72 metal atoms, made self-consistent at the one k-point (¼, ¼, ¼). Each run begins with a rough one in PBEsol, which in a charged cell gives a BRMIX warning, as it starts from neutral atoms. Every run is a single point at a structure that r²SCAN relaxed in our DFT code, in a cell that a learned potential had quenched. The O K edge is the absorption of X-rays by one O's 1s electron, in the dipole approximation, as the mean of three polarisations. The cell is made self-consistent, without spin, with a whole 1s electron or half of one taken from that O and from the cell, in the meta-GGA r²SCAN or LAK. With that density held, the empty levels are found at four special k-points. A line's energy is its level, plus the cost in total energy of the whole hole in the same functional, plus one constant for each method, which puts crystalline ZnO's highest peak at 537.6 eV, the median of seven published spectra, which span 1.1 eV. Lines are Gaussians, 1 eV wide at half height, and there are no vibrations or excitations of a second electron. Everything is for 528 to 548 eV. The edge is where the cross-section first reaches 0.25 Mb, the mean energy is weighted by it, and a peak is a maximum that stands out by 3% of the highest. An initial-state shift is the depth of r²SCAN's 1s level with no hole, less the mean in the perfect cell. The O were drawn at random. In, Ga and Zn count as bonded to O within 2.65, 2.35 and 2.5 Å, and to H within 2.45, 2.2 and 2.25, and H to O within 1.3.", "film's_making": "The film is modelled by 8 cubic, periodic and stoichiometric cells of 168 atoms, with no surface and no hydrogen of their own. A learned potential cooled each from a melt, at 10 K/ps from 1,900 to 700 K, in a swollen box that it then released, which left it less dense, with wider voids. r²SCAN relaxed the cells to zero pressure, though a cube keeps a shear stress of about 1 GPa, and aged them: it put a vacancy (neutral, and +2) or a proton at each O, or a hydride beside each metal atom, relaxed, undid that and relaxed again, and kept any form that was over 0.04 eV lower with no O–O or metal–metal bond. A wider search can still find lower ones. A sputtered or ALD film isn't made so, and its structure may differ.", "known_errors": "At three sites in r²SCAN with a whole hole, a 3×3×3 mesh in place of the four k-points changed the cross-section by 1% on average, and moved the edge and peaks by at most 0.1 eV, though a faint peak can come or go. No larger cell was tried, and no second code has repeated a spectrum.", "lab_check": "Six measured peaks of crystalline β-Ga₂O₃, In₂O₃ and Mg(OH)₂ were compared with our nearest ones. On the scale that we had fixed beforehand, from the highest peaks of ZnO and MgO, r²SCAN's with a whole hole were 1.0 eV off on average, or 30% of the peaks' spacing, which misses our bar of 15%. That matched different peaks of MgO, so after seeing the spectra we set the scale here on ZnO alone. On it the miss is 0.5 eV (15%) with a whole hole in either functional, which is no fresh test. Half a hole does as well on the oxides, but gives no separate first peak in the hydroxide. The heights weren't checked, and we found no measured spectrum of a film like these or of a defect.", "summary_of": "O K edges", "density_g/cm³": 5.24, "cells": 8, "the edge of an O drawn at random, in eV": {"values": 64, "mean": {"r²SCAN, whole hole": 532.13, "r²SCAN, half a hole": 532.12, "LAK, whole hole": 532.04}, "standard_deviation": {"r²SCAN, whole hole": 0.49, "r²SCAN, half a hole": 0.58, "LAK, whole hole": 0.48}, "least": {"r²SCAN, whole hole": 531.37, "r²SCAN, half a hole": 531.25, "LAK, whole hole": 531.27}, "most": {"r²SCAN, whole hole": 533.25, "r²SCAN, half a hole": 533.3, "LAK, whole hole": 533.19}, "mean_by_the_atom's_neighbours,_or_for_a_hydroxyl's_H_by_its_O's": {"Ga2Zn (6 values)": {"r²SCAN, whole hole": 532.73, "r²SCAN, half a hole": 532.95, "LAK, whole hole": 532.59}, "Ga3 (3 values)": {"r²SCAN, whole hole": 533.04, "r²SCAN, half a hole": 533.16, "LAK, whole hole": 533.0}, "GaZn2 (4 values)": {"r²SCAN, whole hole": 532.2, "r²SCAN, half a hole": 532.3, "LAK, whole hole": 532.07}, "In2Ga (3 values)": {"r²SCAN, whole hole": 531.84, "r²SCAN, half a hole": 531.79, "LAK, whole hole": 531.82}, "In2Zn2 (7 values)": {"r²SCAN, whole hole": 531.87, "r²SCAN, half a hole": 531.75, "LAK, whole hole": 531.77}, "InGa2 (6 values)": {"r²SCAN, whole hole": 532.26, "r²SCAN, half a hole": 532.26, "LAK, whole hole": 532.17}, "InGaZn (13 values)": {"r²SCAN, whole hole": 531.86, "r²SCAN, half a hole": 531.84, "LAK, whole hole": 531.78}, "InGaZn2 (3 values)": {"r²SCAN, whole hole": 532.15, "r²SCAN, half a hole": 532.06, "LAK, whole hole": 532.06}}}, "the mean energy of an O drawn at random, in eV": {"values": 64, "mean": {"r²SCAN, whole hole": 538.52, "r²SCAN, half a hole": 538.85, "LAK, whole hole": 538.47}, "standard_deviation": {"r²SCAN, whole hole": 0.22, "r²SCAN, half a hole": 0.3, "LAK, whole hole": 0.22}, "least": {"r²SCAN, whole hole": 538.01, "r²SCAN, half a hole": 538.16, "LAK, whole hole": 537.98}, "most": {"r²SCAN, whole hole": 539.19, "r²SCAN, half a hole": 539.66, "LAK, whole hole": 539.2}, "mean_by_the_atom's_neighbours,_or_for_a_hydroxyl's_H_by_its_O's": {"Ga2Zn (6 values)": {"r²SCAN, whole hole": 538.67, "r²SCAN, half a hole": 539.16, "LAK, whole hole": 538.6}, "Ga3 (3 values)": {"r²SCAN, whole hole": 539.02, "r²SCAN, half a hole": 539.52, "LAK, whole hole": 539.01}, "GaZn2 (4 values)": {"r²SCAN, whole hole": 538.65, "r²SCAN, half a hole": 539.04, "LAK, whole hole": 538.57}, "In2Ga (3 values)": {"r²SCAN, whole hole": 538.47, "r²SCAN, half a hole": 538.71, "LAK, whole hole": 538.46}, "In2Zn2 (7 values)": {"r²SCAN, whole hole": 538.44, "r²SCAN, half a hole": 538.69, "LAK, whole hole": 538.39}, "InGa2 (6 values)": {"r²SCAN, whole hole": 538.53, "r²SCAN, half a hole": 538.93, "LAK, whole hole": 538.48}, "InGaZn (13 values)": {"r²SCAN, whole hole": 538.48, "r²SCAN, half a hole": 538.8, "LAK, whole hole": 538.42}, "InGaZn2 (3 values)": {"r²SCAN, whole hole": 538.57, "r²SCAN, half a hole": 538.91, "LAK, whole hole": 538.54}}}, "film's_spectrum,_as_the_mean_of_64_O": {"cross-section_in_Mb_at_every_0.5_eV_from_528_eV": {"r²SCAN, whole hole": "0.00 0.00 0.00 0.00 0.00 0.01 0.05 0.12 0.25 0.43 0.64 0.81 0.92 0.95 0.92 0.88 0.87 0.85 0.82 0.78 0.74 0.71 0.66 0.61 0.56 0.51 0.48 0.45 0.43 0.40 0.38 0.37 0.36 0.35 0.34 0.34 0.33 0.33 0.33 0.34 0.35", "r²SCAN, half a hole": "0.00 0.00 0.00 0.00 0.01 0.03 0.07 0.15 0.26 0.39 0.56 0.71 0.82 0.89 0.91 0.93 0.96 0.99 1.00 0.97 0.94 0.91 0.87 0.81 0.75 0.68 0.64 0.60 0.56 0.52 0.49 0.46 0.44 0.42 0.41 0.40 0.39 0.38 0.38 0.38 0.39", "LAK, whole hole": "0.00 0.00 0.00 0.00 0.00 0.02 0.06 0.14 0.28 0.46 0.66 0.82 0.91 0.92 0.88 0.86 0.84 0.81 0.78 0.74 0.70 0.67 0.63 0.58 0.53 0.49 0.46 0.44 0.42 0.40 0.38 0.36 0.35 0.34 0.33 0.33 0.33 0.33 0.33 0.33 0.34"}, "peaks_in_eV_(and_Mb)": {"r²SCAN, whole hole": "534.4 (0.95)", "r²SCAN, half a hole": "536.8 (1.00)", "LAK, whole hole": "534.3 (0.92)"}, "edge_eV": {"r²SCAN, whole hole": 532.01, "r²SCAN, half a hole": 531.98, "LAK, whole hole": 531.92}, "mean_energy_eV": {"r²SCAN, whole hole": 538.52, "r²SCAN, half a hole": 538.85, "LAK, whole hole": 538.48}}}